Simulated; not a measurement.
{"formula": "GaAtCl", "space_group": "C2/m", "property": "spin–orbit splittings at the band edges", "method": {"name": "r²SCAN with spin–orbit coupling", "program": "dft", "known_error": "In our tests on 11 semiconductors with no atom heavier than tellurium, r²SCAN's split-off energies were typically 5% under the measured ones (in Carrier and Wei, arXiv:cond-mat/0403409), while its gaps are usually too narrow, and its spin splittings have had only one test against measurement (Sakano et al., arXiv:1205.3005)."}, "notes": ["The bands, and so the gap, were made self-consistent with spin–orbit coupling, with no atom moved.", "The crystal has an inversion, which with time reversal keeps every level twofold, so no band's spins are split.", "Coordinates of k are in the reciprocal axes of the conventional cell.", "The remaining notes are on the crystal's structure and ground state.", "Nearly all the compounds of At from which the hull is built are copies of like elements' compounds, so a missing competing phase is likelier than usual.", "Spin–orbit coupling, left out unless a result names it, is strong in At. In our r²SCAN tests it raised four astatides' formation energies by 0.2 eV per At atom, lowered KAtF₄'s by as much, and narrowed the astatides' gaps by up to 0.9 eV.", "The gap in r²SCAN+rVV10 is typically 20 to 30% too narrow, by our tests.", "With spin–orbit coupling a gap in r²SCAN+rVV10 is usually too narrow, so it needn't be nearer the real one than the gap without."], "structure": {"cell": {"a": 16.453, "b": 4.099, "c": 6.504, "beta": 107.09}, "sites": [["Ga", "4i", 0.0754, 0, 0.025], ["At", "4i", 0.3767, 0, 0.2011], ["Cl", "4i", 0.1623, 0, 0.3481]], "relaxed_in": "r²SCAN+rVV10", "starting_structure": "a guess, made by putting other elements into another crystal's structure, with its cell estimated from like compounds, by learned potentials and a fit to DFT's volumes"}, "values": {"r²SCAN_gap_without_the_coupling_eV": 2.03, "r²SCAN_gap_with_the_coupling_eV": 1.7, "valence_top_at": "zone-boundary point k = (1, 0, 0)", "conduction_bottom_at": "zone-boundary point k = (1, 0, 0)", "valence_spin_splitting_meV": 0, "valence_spin_splitting_coefficient_α_eV_Å": 0, "conduction_spin_splitting_meV": 0, "conduction_spin_splitting_coefficient_α_eV_Å": 0}, "ground_state": {"method": "r²SCAN+rVV10", "program": "dft", "energy_above_hull_meV_per_atom": 5, "magnetic_order": "none"}, "notes_on_the_results": {"notes": ["Without the coupling, neither edge is a threefold level that lies clear of the other bands, so no split-off energy is given."]}, "run_times": {"this_property": ["r²SCAN single point, 2 runs (6 atoms): 12 s (48 k-points) and 21 s (200 k-points) on 4 vCPUs (Intel Xeon).", "r²SCAN single point with band energies, 2 runs (6 atoms, 48 k-points): 4 s (bands at 15 k-points) and 28 s (bands at 88 k-points) on 4 vCPUs.", "r²SCAN+SOC single point with band energies (6 atoms, 48 k-points, with a search for the band edges over many further k-points): 2.0 min on 16 vCPUs (Intel Xeon).", "Together these used 36 vCPU-minutes."]}}